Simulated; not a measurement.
{"material": "amorphous Zn₄₁In₂₈Sn₂₄W₇ oxide", "family": "amorphous oxide semiconductors", "design": {"base": "Zn", "second": "In", "second_percent": 28, "third": "Sn", "third_percent": 24, "fourth": "W", "fourth_percent": 7}, "nominal_atomic_percent": {"In": 11.11, "O": 60.32, "Sn": 9.52, "W": 2.78, "Zn": 16.27}, "method": "One cell of this glass, which learned potentials quenched from the melt and DFT then relaxed. One cell's values scatter about the glass's. Springs kept the hot anions from pairing. So fast a quench leaves more disorder than a real glass has, and the composition may really crystallise or unmix. VASP then calculated the cells in r²SCAN+rVV10 at one k-point, without spin. A cell counts as relaxed if no force is over 0.15 eV/Å. A learned potential proposes how the ions follow a strain or a field, and directions in which it slides are pinned. That can leave one cell's modulus a fifth too high. The moduli are Voigt's averages, an upper bound. Neighbours are counted within 1.32 times the cation's usual distance to its three nearest anions, and their means are over the cations. The mean bond length averages each kind of bond's median. The formation energy is from the elements' crystals and molecules, whose runs had their own cutoff and k-meshes, with no correction. The electrons' responses are plain r²SCAN's. ε∞ is from our DFT code, by perturbation theory on a 3×3×3 mesh, with the cells as VASP had relaxed them. The ions' part of κ is VASP's, with Born charges from a finite field at one k-point. The spectrum is VASP's, of independent electrons on a 3×3×3 mesh, with the empty bands raised by HSE06's shift. Tauc's line is fitted where α is 30,000 to 200,000 per cm, and no gap is given where it ends well below the cells' lowest transitions. The index is at 633 nm, from our DFT code's ε∞, with that spectrum's dispersion.", "check_against_measurements": {"summary": "Against measurements on dense films and bulk glasses of oxides and oxynitrides, this method's mean error, and its root-mean-square error in a change, were: density 1% low and 5% (45 cases); Young's modulus 18% low and 21% (29 cases); index 1% high and 3% (34 cases); dielectric constant κ 3% low and 37% (76 cases); Tauc gap 13% low and 23% (31 cases, and 1 with no value). Over amorphous materials of all sorts, they were 1% high and 2% for 50 bond lengths, and 1% high and 13% for 53 coordination numbers. No formation energy or thermal conductivity was compared. Those cases had ε∞ from VASP's finite field at one k-point, so the index and κ with our DFT code's ε∞ haven't been compared with measurements.", "properties": {"density": {"bar": "met", "least_change_taken_as_resolved": "12%"}, "Young's modulus": {"bar": "missed, with an error in a change of 21% (23% among films), against a bar of 11% and 64% for predicting no change", "least_change_taken_as_resolved": "26%"}, "refractive index": {"bar": "missed, with an error in a change of 4.1% among films, against a bar of 3.5% and 19% for predicting no change", "least_change_taken_as_resolved": "7%"}, "dielectric constant κ": {"bar": "missed, with an error in a change of 37% (45% among films), against a bar of 15% and 90% for predicting no change", "least_change_taken_as_resolved": "57%"}, "mean bond length": {"bar": "missed, with an error in a change of 2.7% among films, against a bar of 2% and 22% for predicting no change", "least_change_taken_as_resolved": "4%"}, "mean coordination number": {"bar": "missed, with an error in a change of 13% (15% among films), against a bar of 10% and 69% for predicting no change", "least_change_taken_as_resolved": "17%"}}}, "atoms_in_the_cell": {"In": 10, "O": 58, "Sn": 9, "W": 3, "Zn": 16}, "density_g_per_cm3": 6.416, "youngs_modulus_gpa": 83.521, "mean_coordination": 5.0, "mean_bond_length_angstrom": 2.041, "formation_energy_ev_per_atom": -1.759, "static_dielectric_constant": 17.236, "refractive_index": 2.124, "bulk_modulus_gpa": 76.94, "shear_modulus_gpa": 31.659, "electronic_dielectric_constant": 4.277, "hse06_gap_between_levels_at_gamma_ev": 2.483, "failures": [], "structure_from_the_learned_potential": {"cubic_cell_side_angstrom": 10.745, "positions_angstrom": {"In": [[4.121, 0.061, 10.198], [7.433, 10.579, 10.438], [7.468, 5.682, 7.826], [2.298, 3.095, 5.648], [7.476, 5.844, 0.437], [0.466, 5.686, 8.11], [9.221, 2.857, 8.668], [5.016, 8.005, 0.972], [5.879, 2.914, 9.125], [2.011, 2.297, 1.358]], "O": [[9.16, 9.515, 10.374], [3.623, 9.684, 1.132], [7.246, 9.354, 4.288], [7.614, 4.219, 4.775], [1.199, 9.563, 7.106], [3.546, 6.958, 6.018], [10.72, 1.137, 8.486], [8.226, 2.572, 6.734], [2.403, 1.545, 7.102], [10.649, 6.255, 10.163], [5.724, 1.346, 10.583], [0.237, 2.581, 6.036], [4.952, 9.782, 6.187], [2.723, 8.557, 4.055], [9.413, 2.142, 3.652], [10.109, 7.61, 7.886], [10.377, 8.111, 5.044], [4.378, 3.154, 5.134], [5.401, 5.936, 4.483], [7.774, 6.85, 9.468], [6.757, 1.198, 5.157], [6.923, 10.381, 1.797], [0.319, 3.695, 9.248], [10.568, 4.997, 4.351], [5.34, 6.875, 8.21], [8.307, 7.171, 3.229], [9.462, 4.772, 7.226], [3.321, 6.856, 0.454], [5.759, 9.308, 9.931], [7.702, 6.978, 6.189], [7.368, 9.399, 7.54], [2.002, 4.462, 0.899], [2.301, 6.672, 8.548], [0.059, 3.282, 1.746], [2.408, 1.311, 10.287], [1.101, 0.148, 4.749], [4.227, 4.303, 9.393], [7.896, 1.173, 8.875], [3.687, 9.767, 8.444], [7.588, 4.069, 9.461], [4.489, 0.755, 3.29], [8.906, 1.63, 0.74], [0.537, 6.52, 2.118], [7.167, 7.944, 1.18], [1.125, 8.924, 10.136], [2.96, 5.759, 3.376], [9.317, 10.514, 6.319], [5.593, 5.751, 1.17], [4.126, 3.039, 1.459], [4.987, 8.112, 3.132], [8.707, 4.55, 1.455], [1.427, 0.44, 2.148], [5.789, 4.453, 7.226], [6.973, 2.635, 2.379], [2.268, 4.527, 7.101], [2.107, 3.112, 3.55], [9.506, 9.677, 2.608], [5.591, 1.64, 7.46]], "Sn": [[0.491, 0.603, 6.58], [1.184, 4.783, 2.848], [3.921, 4.921, 0.55], [9.454, 3.69, 5.427], [5.459, 8.801, 7.914], [3.845, 5.641, 7.692], [6.231, 3.06, 5.812], [9.032, 8.443, 6.461], [7.538, 0.609, 6.949]], "W": [[7.878, 8.961, 2.665], [8.716, 2.783, 2.046], [3.972, 6.993, 4.22]], "Zn": [[1.649, 2.329, 8.818], [10.585, 0.445, 3.364], [9.447, 7.757, 9.724], [1.357, 8.908, 5.284], [4.168, 2.836, 3.326], [2.087, 8.555, 8.427], [3.938, 0.451, 6.98], [10.189, 6.943, 3.606], [1.409, 7.088, 0.361], [10.696, 4.555, 0.246], [10.57, 10.311, 9.489], [5.627, 10.462, 4.495], [5.685, 1.27, 1.823], [1.653, 9.973, 0.778], [7.271, 6.15, 4.477], [3.07, 10.189, 3.08]]}}, "structure_relaxed_by_dft": {"cubic_cell_side_angstrom": 10.707, "positions_angstrom": {"In": [[4.117, 0.077, 10.149], [7.426, 10.559, 10.451], [7.45, 5.649, 7.829], [2.287, 3.075, 5.606], [7.478, 5.928, 0.534], [0.456, 5.662, 8.076], [9.19, 2.814, 8.654], [4.98, 8.031, 1.027], [5.868, 2.896, 9.116], [2.007, 2.304, 1.33]], "O": [[9.151, 9.504, 10.355], [3.619, 9.711, 1.16], [7.346, 9.303, 4.386], [7.585, 4.175, 4.73], [1.195, 9.501, 7.074], [3.562, 6.896, 5.996], [10.689, 1.136, 8.43], [8.188, 2.553, 6.708], [2.405, 1.52, 7.045], [10.586, 6.235, 10.108], [5.721, 1.343, 10.578], [0.24, 2.545, 5.971], [4.932, 9.677, 6.156], [2.716, 8.52, 4.011], [9.365, 2.108, 3.636], [10.049, 7.575, 7.833], [10.316, 8.073, 5.004], [4.359, 3.182, 5.12], [5.374, 5.884, 4.367], [7.726, 6.836, 9.461], [6.699, 1.153, 5.133], [6.914, 10.385, 1.887], [0.318, 3.684, 9.21], [10.532, 4.978, 4.333], [5.317, 6.826, 8.208], [8.242, 7.099, 3.148], [9.432, 4.752, 7.181], [3.318, 6.87, 0.455], [5.751, 9.3, 9.905], [7.641, 6.931, 6.166], [7.346, 9.345, 7.509], [1.994, 4.464, 0.879], [2.303, 6.622, 8.516], [0.046, 3.266, 1.738], [2.406, 1.313, 10.228], [1.144, 0.122, 4.702], [4.215, 4.283, 9.379], [7.871, 1.133, 8.836], [3.678, 9.73, 8.413], [7.58, 4.035, 9.421], [4.449, 0.771, 3.33], [8.828, 1.645, 0.704], [0.511, 6.499, 2.082], [7.13, 7.999, 1.169], [1.13, 8.886, 10.089], [2.935, 5.775, 3.329], [9.298, 10.482, 6.283], [5.578, 5.759, 1.211], [4.122, 3.038, 1.443], [5.049, 8.175, 3.202], [8.672, 4.554, 1.479], [1.386, 0.465, 2.115], [5.76, 4.432, 7.194], [6.921, 2.648, 2.391], [2.252, 4.473, 7.089], [2.111, 3.113, 3.514], [9.506, 9.606, 2.594], [5.558, 1.617, 7.453]], "Sn": [[0.51, 0.582, 6.536], [1.17, 4.772, 2.82], [3.919, 4.934, 0.564], [9.419, 3.668, 5.406], [5.448, 8.747, 7.912], [3.843, 5.574, 7.671], [6.206, 3.027, 5.787], [8.965, 8.41, 6.406], [7.511, 0.587, 6.913]], "W": [[7.858, 8.943, 2.702], [8.662, 2.782, 2.043], [3.962, 6.986, 4.205]], "Zn": [[1.662, 2.341, 8.752], [10.536, 0.45, 3.353], [9.4, 7.753, 9.681], [1.346, 8.828, 5.258], [4.173, 2.866, 3.312], [2.108, 8.506, 8.396], [3.938, 0.424, 6.925], [10.124, 6.905, 3.571], [1.399, 7.064, 0.34], [10.622, 4.539, 0.235], [10.549, 10.259, 9.41], [5.599, 10.317, 4.443], [5.631, 1.267, 1.851], [1.668, 9.962, 0.747], [7.237, 6.107, 4.455], [2.964, 10.242, 3.137]]}}, "run_times": ["r²SCAN response to a field in our DFT code, 4 runs (96 to 101 atoms): 27 to 32 s each on one H100."]}